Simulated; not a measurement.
{"formula": "LaIrGe2", "space_group": "Cmcm", "property": "optical response and colour of a metal", "method": {"name": "r²SCAN", "program": "dft", "known_error": "In our tests on 21 metals, its reflectance near 633 nm missed the measured one by 4 percentage points in the median, but by 19 to 28 in copper, TiN and AuAl₂, and in an earlier test by 38 in VN."}, "notes": ["The spectrum is that of independent particles, without local fields or spin–orbit coupling. The free electrons' damping isn't calculated, but taken as 0.1 eV. The transitions between bands are smeared by 0.1 eV, and their lifetimes, which would smooth peaks and dips, are left out.", "A reflectance is a flat surface's at normal incidence, and the colour is that of its mirror reflection in daylight. They and ε are means over polarisations. The film is free-standing and has that mean ε, and the sunlight is AM1.5G. The sphere is far smaller than the wavelength, and a value for a range is a mean over photon energy.", "r²SCAN misplaces the f levels of La, so the transitions from or to them are unreliable.", "The lowest plasmon is taken as the first energy at which ε₁ rises through zero with an ε₂ under 2, or under 5 if that zero is sharp. The strongest peak of energy loss can lie far higher. Over 8 eV ε₁ often grazes zero, so the plasmon can be many eV wide, and another zero could have counted. Its energy hasn't been tested against measurement."], "caution": "The crystal's structure or ground state is in some doubt; see the notes after the results.", "values": {"unscreened_plasma_energy_of_free_electrons_eV": 4.58, "least_unscreened_plasma_energy_over_polarisations_eV": 2.4, "polarisation_of_plasmon_and_onset": "along c", "lowest_plasmon_eV": 15.41, "interband_onset_eV": null, "reflectance_percent": {"450 nm": 41, "550 nm": 44, "633 nm": 49, "650 nm": 49}, "permittivity_at_633_nm": {"ε1": 0.03, "ε2": 15}, "interband_ε2": {"0.5 eV": 40, "0.75 eV": 28, "1 eV": 22, "1.25 eV": 19, "1.5 eV": 16, "2 eV": 14, "3 eV": 10, "5 eV": 9.7}, "colour_CIELAB": {"L*": 73, "a*": 3, "b*": 4, "C*": 5}, "sunlight_absorbed_by_an_opaque_piece_percent": 46, "daylight_through_a_10_nm_film_percent": 34, "width_of_hyperbolic_range_eV": 0.0, "absorption_of_a_small_sphere_in_water_um2_per_um3": {"400 to 700 nm": 18, "700 to 1350 nm": 7.5}, "mean_interband_ε2_from_800_to_2500_nm": 24}, "structure": {"cell": {"a": 4.401, "b": 17.304, "c": 4.382}, "sites": [["La", "4c", 0, 0.1093, 0.25], ["Ir", "4c", 0, 0.3202, 0.25], ["Ge", "4c", 0, 0.4594, 0.25], ["Ge", "4c", 0, 0.7499, 0.25]], "relaxed_in": "r²SCAN", "starting_structure": "a calculated one from the Open Quantum Materials Database"}, "ground_state": {"method": "r²SCAN", "program": "dft", "energy_above_hull_meV_per_atom": 0, "magnetic_order": "none"}, "notes_on_the_results": {"notes": ["The free electrons' plasma energy is 4.58 eV (5.1 along a, 2.4 along b and 5.6 along c). The plasmon is given for light polarised along c, where the crystal conducts best. That polarisation's ε₁ first rises through zero at 2.26 eV, but with an ε₂ of 11 that is too damped to count as a plasmon. The lowest zero that is sharp, or has little loss, is the plasmon at 15.41 eV.", "For light polarised along c, the ε₂ of the transitions between bands is already over 1 at 0.3 eV, the lowest energy that is looked at, so no onset is given. A clear window, in which it stays under 1 just above the plasmon, is looked for only where the plasmon lies under 5 eV.", "At 633 nm, by axis, ε is −0.06 + 10i along a, 2.3 + 19i along b and −2.2 + 16i along c. Depending on the polarisation, it reflects 43% along a, 51% along b and 53% along c, a contrast of 10 points.", "The absorption of a small sphere of it in water has no strong, clear peak between 0.5 and 5 eV, but rises to 47 μm² per μm³ by 5 eV. The sphere's plasmon needs ε₁ near −3.5 and a small ε₂.", "From 0.44 eV to 2.25 eV, ε₁ is negative for one polarisation and positive for another, and that is the widest of several such stretches. But to count as hyperbolic it has to be larger in size than ε₂ in both, and no such range is 0.05 eV wide. Within that stretch it comes nearest at 0.76 eV, where ε is −44 + 25i along a, 15 + 35i along b and −41 + 37i along c.", "The remaining notes are on the crystal's structure and ground state.", "Learned potentials relaxed some other structures of this formula and put them higher, and DFT didn't calculate them, so one may still be lower."]}, "run_times": {"this_property": ["r²SCAN single point with independent-particle optics (8 atoms, 384 k-points, 82 empty bands): 19 min on 4 vCPUs (AMD EPYC)."]}}